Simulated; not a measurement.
{"material": "amorphous Al₈₂Zr₁₃Ta₅ oxide", "nominal_atomic_percent": {"Al": 31.36, "O": 61.76, "Ta": 1.91, "Zr": 4.97}, "how_its_cells_were_made": "The learned potential PET-MAD-S 1.6 cooled 6 melts of about 102 atoms (starting temperature 2900 to 3400 K) at 64 to 74 K/ps, with its pressure corrected to DFT's, to 45% of their starting temperature, and then to 300 K in a few ps. VASP, in r²SCAN+rVV10 without spin, then relaxed each glass's atoms and volume at 0 K. Springs kept the hot anions from pairing. So fast a quench leaves more disorder than a real glass has, and the composition may really crystallise or unmix.", "cells": 6, "density": {"method": "The volume that VASP's r²SCAN+rVV10 gave after the learned potential's quench.", "known_error": "It was 4% from the measured density (root mean square) in 45 oxide glasses and dense films.", "g_per_cm3": 3.98}, "thermal_conductivity": {"method": "Calculated by the harmonic theory of Allen and Feldman, in r²SCAN+rVV10 without spin, by our plane-wave PAW DFT code. That relaxed each cell's atoms again at its volume, to 0.003 eV/Å, and found its force constants by perturbation theory, at 500 eV and Γ. They were interpolated to 4×4×4 wavevectors, with the long-ranged forces of the Born charges. A mode's diffusivity sums its couplings to the others by the heat flux, and we gave that sum's delta function a Gaussian's standard deviation of 1.4 to 1.5 meV, which is four spacings of the lower half of the modes. The modes have Bose–Einstein statistics, and the structure is frozen at every temperature. Anharmonicity, the long free paths of sound waves, any electrons' heat and a film's interfaces are left out.", "known_error": "It usually reads low, and it failed its check on films. For about 55 bulk oxide glasses at room temperature, it gave a median 0.8 of the measured value, and 0.65 to 1.1 for eight in ten. About a quarter of those were measured as diffusivities, which we multiplied by our own heat capacities. For 19 oxide and nitride films the median was 0.8 too, but that range was 0.5 to 1.6, and it predicted the changes between one laboratory's films no better than assuming none. In–Zn and In–Ga–Zn oxides read 0.45 to 0.75, and no oxide of Hf or Zr could be checked. Other temperatures are nearly unchecked, and the cold values can be much lower still, as Si₃N₄'s was at 100 K.", "numerical_tests": "In tests on three to fourteen oxide cells each, other k-points, a higher cutoff or HSE06 moved the value at 300 K by under 2%. Twice the atoms moved Al₂O₃'s by 2%, and SiO₂'s by −1 ± 8%. VASP's force constants, with our own sum, agreed within 3% in two cells.", "at_300_k_w_per_m_k": 1.27, "its_standard_error_over_the_cells": 0.02, "by_cell_at_300_k_w_per_m_k": {"1": 1.24, "2": 1.32, "3": 1.34, "4": 1.2, "5": 1.21, "6": 1.29}, "thermal_diffusivity_at_300_k_mm2_per_s": 0.507, "by_temperature_w_per_m_k": {"100 K": 0.481, "150 K": 0.762, "200 K": 0.982, "250 K": 1.15, "300 K": 1.27, "400 K": 1.42, "500 K": 1.51, "600 K": 1.57}}, "minimum_thermal_conductivity": {"method": "Cahill and Pohl's formula, for comparison, with the speeds of sound from Voigt's averages of VASP's r²SCAN+rVV10 elastic constants. For those a learned potential proposed how the ions follow a strain.", "known_error": "For about 75 oxides and nitrides, the value at 300 K was a median 1.0 times the measured one, and 0.7 to 1.6 for eight in ten. Such cells' Young's moduli average about a fifth under the measured ones, so the speeds are probably a tenth low.", "longitudinal_and_transverse_speeds_km_per_s": [7.34, 3.95], "at_300_k_w_per_m_k": 1.3, "at_high_temperature_w_per_m_k": 1.7}, "thermodynamics": {"method": "Our harmonic sums over the same r²SCAN+rVV10 modes of our DFT code, at constant volume.", "known_error": "They weren't checked against measurements. They leave out anharmonicity, expansion, the glass transition and the configurational entropy.", "heat_capacity_j_per_g_k": {"100 K": 0.189, "150 K": 0.329, "200 K": 0.451, "250 K": 0.55, "300 K": 0.628, "400 K": 0.734, "500 K": 0.797, "600 K": 0.837}, "vibrational_entropy_at_300_k_j_per_k_and_mole_of_atoms": 14.1, "zero_point_energy_mev_per_atom": 86.8}, "vibrations": {"method": "Our sums over the same harmonic r²SCAN+rVV10 modes and Allen–Feldman diffusivities of our DFT code, with the cells pooled. A participation ratio is 1 where all atoms share a mode's energy equally.", "known_error": "They weren't checked against measurements. In four cells of various glasses, VASP's wavenumbers agreed within about 5 cm⁻¹ (root mean square). So small a cell describes the lowest band poorly, and overstates a localised mode's participation ratio.", "columns": ["per cent of the modes", "their mean diffusivity in mm²/s", "per cent of the conductivity at 300 K", "their mean participation ratio at Γ", "per cent of the infrared intensity at Γ, by the Born charges of every cell"], "by_wavenumber_per_cm": {"0 to 100": [3.1, 1.024, 9.2, 0.2, 0.5], "100 to 200": [11.6, 0.61, 20.1, 0.36, 2.7], "200 to 300": [14.8, 0.565, 22.1, 0.47, 6.1], "300 to 400": [14.6, 0.525, 18.1, 0.48, 12.2], "400 to 500": [13.1, 0.47, 12.6, 0.45, 13.7], "500 to 600": [12.4, 0.393, 8.4, 0.41, 17.7], "600 to 700": [10.3, 0.301, 4.4, 0.35, 20.4], "700 to 800": [9.2, 0.267, 2.7, 0.28, 14.6], "800 to 900": [7.4, 0.262, 1.7, 0.21, 8.5], "900 to 1000": [3.3, 0.232, 0.5, 0.12, 3.2], "1000 to 1100": [0.2, 0.058, 0.0, 0.02, 0.3], "1100 to 1200": [0.1, 0.015, 0.0, 0.02, 0.1]}}, "dielectric_response": {"method": "Perturbation theory in r²SCAN+rVV10 by our DFT code, on a shifted 2×2×2 mesh, with the ions' part from the harmonic modes at Γ. One soft mode can dominate that part in a cell, so these are medians over every cell.", "known_error": "These weren't themselves checked against measurements. In 356 oxide cells both constants were a median 2% above those of a method in VASP, whose static constant erred by about 25% against measured oxides. That one was 1.6 to 1.8 times too high for five of nine films with much La or Zr, and only 0.4 to 0.6 of the four highest measured constants, those of Nb₂O₅, SrTa₂O₆, LaLuO₃ and a bismuth borate.", "electronic_dielectric_constant": 3.23, "static_dielectric_constant": 10.9, "mean_born_charges_e": {"Al": 2.88, "O": -1.99, "Ta": 5.13, "Zr": 4.56}}, "run_times": ["r²SCAN+rVV10 relaxation, perturbation theory with a field and Allen–Feldman sums in our DFT code, 6 runs (102 atoms): 356 to 421 s each on 16 vCPUs (AMD EPYC)."]}